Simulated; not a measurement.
{"formula": "BaLaCuTeSe2", "space_group": "Pnma", "property": "electric field gradients and quadrupole couplings", "method": {"name": "r²SCAN+rVV10", "program": "dft", "known_error": "In our tests on 74 crystals, 83 quadrupole couplings of various elements lay typically 10% from the measured ones, and within 25% four times in five, though small ones can be far off."}, "notes": ["The gradients are for atoms at rest. Vzz is the tensor's principal value of largest size. A coupling is the size of eQVzz/h, for the isotope's tabulated quadrupole moment Q (Stone, IAEA, INDC(NDS)-0833, 2021). A site's number counts its element's sites in the structure's order.", "Spin–orbit coupling is left out, which can move the gradients at and beside Te. In our tests it moved some heavy elements' by next to nothing, and Bi's in Bi₂Se₃ by over half.", "The remaining notes are on the crystal's structure and ground state.", "r²SCAN+rVV10 puts Cu's and Ag's filled d levels too high, so such a compound's gap is typically 0.6 to 1.1 eV too narrow, and can close."], "caution": "Some of these results are doubtful; see the notes after them.", "values": {"sites": {"Ba": {"Vzz_1e21_V_per_m2": -3.1, "asymmetry": 0.95, "isotope": "137Ba", "quadrupole_coupling_size_MHz": 17.7, "highest_NQR_line_MHz": 10.1}, "La": {"Vzz_1e21_V_per_m2": 4.07, "asymmetry": 0.91, "isotope": "139La", "quadrupole_coupling_size_MHz": 20.3, "highest_NQR_line_MHz": 3.96}, "Cu": {"Vzz_1e21_V_per_m2": 2.64, "asymmetry": 0.24, "Vzz_axis": "along c", "isotope": "63Cu", "quadrupole_coupling_size_MHz": 14.1, "highest_NQR_line_MHz": 7.1}, "Te": {"Vzz_1e21_V_per_m2": 7.87, "asymmetry": 0.43}, "Se1": {"Vzz_1e21_V_per_m2": 6.28, "asymmetry": 0.1}, "Se2": {"Vzz_1e21_V_per_m2": 12.1, "asymmetry": 0.18}}}, "structure": {"cell": {"a": 12.008, "b": 4.499, "c": 12.391}, "sites": [["Ba", "4c", 0.2023, 0.25, 0.0086], ["La", "4c", 0.0127, 0.25, 0.6795], ["Cu", "4c", 0.2478, 0.25, 0.2925], ["Te", "4c", 0.452, 0.25, 0.3604], ["Se", "4c", 0.1058, 0.25, 0.4394], ["Se", "4c", 0.2746, 0.25, 0.7054]], "relaxed_in": "r²SCAN+rVV10", "starting_structure": "a calculated one from the Open Quantum Materials Database"}, "ground_state": {"method": "r²SCAN+rVV10", "program": "dft", "energy_above_hull_meV_per_atom": 26, "magnetic_order": "none"}, "notes_on_the_results": {"notes": ["By Löwdin's projections, Cu's d orbitals hold 9.81 electrons, and dxy + dx²−y² − (dxz + dyz)/2 − dz² is +0.01, with z along the axis of Vzz. These counts move charge from anions to cations, so they compare only between sites with like neighbours, and to about 0.03 electron. A positive imbalance makes Vzz more positive, but uneven p orbitals, which aren't counted, often outweigh it.", "Where the asymmetry is near 1, Vzz's sign and axis say little."]}, "run_times": {"this_property": ["r²SCAN+rVV10 single point with electric field gradients (24 atoms, 81 k-points): 41 s on 16 vCPUs (Intel Xeon).", "r²SCAN+rVV10 single point (24 atoms, 81 k-points): 77 s on 16 vCPUs (Intel Xeon).", "Together these used 31 vCPU-minutes."]}}